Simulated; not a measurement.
{"formula": "LiTiO2", "space_group": "Fddd", "property": "refractive index and optical absorption", "method": {"name": "r²SCAN+U by independent particles, moved to HSE06's gap, without excitons, local fields, phonons or spin–orbit coupling", "program": "dft", "known_error": "We have no test on magnets, and in our tests on 54 other crystals with direct gaps over 1.2 eV, it missed the refractive index measured below the gap by 3% on average."}, "notes": ["Those differ slightly, which adds to the error of any difference between the runs, and can by itself fail a check.", "HSE06 can hold up moments and open a false gap in a compound that is really a metal, as many with one d electron or a mixed valence are.", "The onsets share the error of HSE06's gap. In our tests on seven magnetic oxides of Ti or V, HSE06's gap was 0.9 to 2.2 eV wider than the measured one.", "The remaining notes are on the crystal's structure and ground state.", "r²SCAN+U can choose the wrong magnetic order, or give one to a crystal that really has none.", "A U can give moments to a compound with one d electron that really has none, as it does the metal SrVO₃, and VO₂, whose ions really pair.", "With a U, an order of the d orbitals can distort a crystal far more than it really does."], "caution": "Some of these results are doubtful; see the notes after them.", "values": {"refractive_index_at_long_wavelengths": 2.33, "electronic_permittivity": 5.43, "refractive_index_at_589_nm": 2.37, "refractive_index_at_589_nm_by_polarisation": {"along a": 2.53, "along b": 2.64, "along c": 2.32}, "birefringence_at_long_wavelengths": 0.195, "birefringence_at_589_nm": 0.175, "abbe_number": null, "onset_of_direct_absorption_at_1_per_μm_eV": 1.82, "onset_above_band_gap_eV": 0.65, "onset_of_direct_absorption_at_10_per_μm_eV": 1.93, "direct_absorption_at_589_nm_per_μm": 19, "efficiency_of_an_ideal_solar_cell_0.5_μm_thick_by_direct_absorption_percent": 17.2}, "structure": {"origin_choice": 2, "cell": {"a": 5.734, "b": 5.816, "c": 8.749}, "sites": [["Li", "8a", 0.125, 0.125, 0.125], ["Ti", "8b", 0.125, 0.125, 0.625], ["O", "16g", 0.125, 0.125, 0.3836]], "relaxed_in": "r²SCAN+U (U = 1.4 eV on Ti)", "starting_structure": "a calculated one from the Materials Project"}, "ground_state": {"method": "r²SCAN+U", "program": "dft", "energy_above_hull_meV_per_atom": 7, "magnetic_order": "antiferromagnetic"}, "notes_on_the_results": {"notes": ["Every transition is moved up by 0.95 eV, which makes the least direct gap 1.21 eV, as in HSE06. The band gap in HSE06 is 1.17 eV, and without phonons nothing is absorbed between the two.", "The transition across r²SCAN+U's least direct gap is forbidden or nearly so: its Kane energy 2|p|²/m is under 0.01 eV. No transition at that point up to 3.0 eV higher has a mean Kane energy of 1 eV.", "Direct absorption that is under 1 per μm, but can still matter in a thick piece, begins at the least direct gap of 1.21 eV.", "Some polarisation reaches 1 per μm at 1.80 eV, and at 1.99 eV all of them do, a spread of 0.18 eV. By axis, it is first reached at 1.83 eV along a, 1.99 eV along b and 1.81 eV along c.", "Up to 8 eV, the mean ε₂, smoothed, has 6 peaks, of which the lowest in energy and the most prominent are 3.8 at 2.1 eV, 4.2 at 2.7 eV, 3.4 at 3.2 eV and 4.2 at 6.7 eV.", "Light of 589 nm lies above the direct gap, so the index there is the real part of a complex one, which we haven't tested and which can change fast with the wavelength. The mean index doesn't rise from 656 nm to 486, where it is 3.07 and 2.76, so it has no Abbe number.", "Sunlight (AM1.5G) offers 41.6 mA/cm² above the band gap of 1.17 eV, of which a film 500 nm thick on a mirror, with no reflection at its front, absorbs 21.9. With only the radiative loss of a perfect absorber with that gap, a film's efficiency would be 17.2%. That is as uncertain as the absorption near the edge.", "The shift exceeds the gap that it corrects, so the strength of the absorption near the edge is uncertain. Where that absorption is strong, the index is uncertain too, even at long wavelengths. In a magnet one shift for all transitions is crude, and those within an ion's own shell, which colour many such crystals, are missing.", "The order of its spins splits polarisations that the given structure makes alike, so the spread of the onsets is unsure, and the birefringence may owe something to that order.", "The remaining notes are on the crystal's structure and ground state.", "The crystal's relaxation began in space group I4_1/amd with 8 atoms in the primitive cell, and didn't keep that symmetry.", "The crystal lies 7 meV per atom above another structure of this formula, one from the Materials Project in space group C2/c."]}, "run_times": {"this_property": ["HSE06 single point with band energies (16 atoms, 48 k-points, bands at 7 k-points, spin-polarised): 29 s on 16 vCPUs (AMD EPYC).", "PBEsol+U single point, 2 runs (16 atoms, 20 k-points, spin-polarised): 5 to 8 s each on 4 vCPUs (AMD EPYC).", "PBEsol+U search for the lowest filling of the orbitals (16 atoms, 20 k-points, spin-polarised, light settings): 85 s on 4 vCPUs (AMD EPYC).", "HSE06 single point with band energies (16 atoms, 48 k-points, bands at 7 k-points, spin-polarised): 3.7 min on 16 vCPUs (AMD EPYC).", "r²SCAN+U single point with independent-particle optics, 2 runs (16 atoms, 280 k-points, spin-polarised): 33 s (1 k-point for the optics, 39 empty bands) and 7.1 min (58 empty bands) on 16 vCPUs (AMD EPYC).", "Together these used 3.3 vCPU-hours."]}}